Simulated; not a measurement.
{"material": "amorphous SiO₂/largely crystalline HfO₂ with an oxide layer of 50% Nd and 50% Sc, at 3.6×10¹⁴ cations/cm²", "family": "thinner and thicker dipole layers between amorphous silica and largely crystalline hafnia", "design": {"dopant": "Sc", "codopant": "Nd", "share": 50, "cations": 4}, "added_cations_1e14_per_cm2": {"Nd": 1.81, "Sc": 1.81}, "method": "Learned potentials made this structure. NEP89 quenched the two films, and PET-MAD relaxed them, and then, with every mass set to 25 u, melted the middle of the stack at 5000 K, held it at 3200 K for 4.5 ps, cooled it to 1400 K in 9 ps and then to 100 K, and relaxed it. r²SCAN in our DFT code at 500 eV (PAW, Γ point, dipole correction) then relaxed it for up to 12 steps, towards 0.12 eV/Å. Atoms tagged 0 stayed where the potentials put them, and those tagged 2 moved as one body. The undoped stacks' and crystalline oxides' values were calculated beforehand in our DFT code, with the same PAW files. A threshold shift is the vacuum step of a blank, which is the same stack with a layer of HfO₂, less this stack's. The learned potential is poor for open 4f shells, so it melted La in place of Nd, and only the DFT relaxation tells the two apart. There Nd is trivalent, with its 4f electrons held in the core, so their levels are left out of the gap. The blank's layer has as many cations as this one. What HSE06 adds to the blank is taken from a blank with eight. No cell was tested for whether bonds still join the silica to the hafnia.", "check_against_measurements": "At this dose the method failed its check. With La, Al and Y, mean shifts from the blank were 0.165 V off, where predicting no shift gives 0.166, though the three came out in the measured order. From the stack with no layer, which wasn't the check's zero, they were 0.05 V off. The measured values were interpolated or scaled from other doses, and the other elements and quantities are unchecked at this one. No measured shift was compared for Nd. Measured with Sc alone, in other stacks: −0.05 V for a whole film of its oxide, with fixed charge taken out (Adachi et al., ECS Transactions 11(4), 157, 2007).", "limits": "There is no silicon channel, gate metal or fixed charge, and the layer was put at the interface by hand. The potentials have no explicit long-range electrostatics. PET-MAD's energies favour large dipoles more than r²SCAN's do, so it probably exaggerates differences between layers. The slab's free faces can set its gap. The melt's height is fixed by an assumed volume for each oxide, which the added thickness mostly repeats.", "note": "This is one small glass. Its step scatters from glass to glass by 0.6 to 1.2 V, depending on the layer, so only the mean of many is a prediction. A state's shares are as our DFT code divides it among the atoms, and another division would give other shares.", "caution": "Some of these results are doubtful; see the notes after them.", "zero_of_the_shifts": "The blank only adds HfO₂ to HfO₂, which should shift nothing, yet its vacuum step lies 0.21 ± 0.05 V from that of the stack with no layer, for an unknown cause. So the zero of these shifts is unsure by about that much, and those from the blank were mostly more negative than the measured ones.", "threshold_shift_of_all_cells_V": {"mean": -0.239, "standard_error": 0.07, "cells": 127, "mean_from_the_stack_with_no_layer": -0.028}, "r2SCAN": {"vacuum_step_hafnia_less_silica_eV": -2.16, "slab_gap_eV": 3.575, "highest_filled_state_shares": {"O": 0.94, "Si": 0.04, "Hf": 0.0, "Nd": 0.02, "Sc": 0.0}, "lowest_empty_state_shares": {"O": 0.4, "Si": 0.0, "Hf": 0.59, "Nd": 0.0, "Sc": 0.01}, "threshold_shift_V": 0.564, "largest_force_left_eV_per_angstrom": 0.263, "dopants": {"Nd": {"effective_coordination_number": 4.36, "oxygen_bond_angstrom": 2.338, "share_of_its_oxygens_on_Si": 0.5, "share_of_its_oxygens_on_Hf": 0.6}, "Sc": {"effective_coordination_number": 6.08, "oxygen_bond_angstrom": 2.139, "share_of_its_oxygens_on_Si": 0.5, "share_of_its_oxygens_on_Hf": 0.75}}, "Si_O_Si_bridges": 41, "oxygens_on_one_Si": 14, "O_O_bonds": 0}, "structure_from_the_learned_potentials": {"cell_angstrom": [10.5, 10.5, 28.0], "elements": "O O Si O O O O O O Si Si O Si Si Si O O O Si O O O Si O O O Si Si O O Si O O O Si O Si O O Si O O O O O Si O Si O Si Si O O Si Si Si O O O O O Si O O O O Si Si O O O O Hf O O Hf Hf O O Hf O O O Hf O O O O O O O O O Hf O O O Hf Hf O O Hf O Hf O O Hf O Hf O Hf O O O Hf O Hf Hf O O O O O Hf Hf O Hf Hf Hf Hf O O O O O O Hf O O O O Hf O O O O O Nd Sc Sc Nd O O O", "tags": "0111101110000010111110111110000101101110001000100110001101101110110101012112212111112221121122221122211112222121211112222211211211111122112222221111111111", "positions_angstrom": [[4.499, 5.243, 8.206], [2.1, 2.675, 9.743], [6.96, 5.06, 11.465], [4.509, 9.749, 14.371], [1.437, 8.434, 10.923], [5.368, 9.921, 8.036], [6.989, 3.526, 10.939], [10.258, 10.436, 10.257], [9.597, 7.913, 9.758], [0.792, 3.009, 8.857], [7.914, 2.068, 6.582], [8.447, 5.785, 8.716], [2.76, 0.124, 5.842], [0.438, 2.083, 6.072], [9.23, 6.357, 10.009], [2.792, 8.955, 5.428], [8.704, 3.687, 14.96], [8.198, 6.08, 11.216], [3.856, 6.349, 15.662], [0.094, 5.622, 10.508], [9.535, 0.967, 14.664], [0.823, 3.657, 5.687], [3.037, 8.231, 10.775], [6.157, 1.16, 10.026], [0.363, 1.257, 12.41], [8.396, 1.365, 11.518], [2.793, 3.229, 11.101], [3.788, 9.513, 8.23], [1.086, 4.467, 8.138], [6.609, 2.054, 5.577], [2.963, 7.455, 6.259], [3.389, 6.756, 10.168], [4.731, 3.863, 5.952], [6.154, 1.553, 12.676], [4.403, 5.527, 9.839], [4.02, 1.155, 5.423], [0.537, 5.205, 12.036], [0.918, 9.652, 14.164], [5.949, 7.713, 13.826], [8.201, 5.135, 7.259], [9.337, 1.757, 5.829], [6.716, 5.608, 6.69], [9.798, 4.32, 12.661], [8.079, 3.522, 7.286], [2.84, 0.066, 7.461], [6.01, 0.874, 8.452], [5.78, 5.85, 10.673], [5.057, 2.26, 6.11], [9.622, 5.495, 6.488], [9.96, 1.339, 11.05], [6.863, 1.924, 11.287], [3.342, 8.028, 7.736], [1.396, 0.926, 5.382], [5.08, 5.308, 6.677], [0.509, 0.784, 14.022], [8.7, 4.742, 13.746], [7.493, 1.018, 7.773], [3.356, 2.12, 12.072], [0.759, 6.475, 13.008], [1.676, 6.366, 6.276], [3.981, 4.156, 10.525], [4.452, 8.315, 13.64], [10.126, 2.598, 9.971], [4.261, 6.503, 5.879], [3.539, 9.44, 9.815], [0.308, 10.173, 17.03], [0.707, 5.04, 6.626], [10.388, 8.911, 10.784], [0.707, 1.94, 7.654], [1.805, 4.241, 11.929], [5.08, 1.998, 7.723], [9.637, 8.745, 12.22], [9.008, 4.709, 21.079], [5.222, 5.492, 15.604], [0.35, 7.744, 16.72], [3.757, 2.122, 22.185], [7.257, 2.123, 22.187], [0.298, 5.048, 16.915], [5.506, 6.071, 22.56], [1.992, 8.981, 17.25], [1.985, 10.173, 18.947], [5.408, 4.975, 18.754], [5.445, 7.517, 18.778], [10.281, 8.008, 13.891], [0.253, 8.846, 20.803], [9.01, 3.267, 22.609], [3.756, 8.845, 20.8], [3.676, 2.836, 16.898], [8.978, 7.559, 18.507], [3.761, 6.123, 20.601], [2.929, 5.42, 16.626], [2.033, 7.519, 18.659], [7.251, 8.844, 20.802], [9.001, 9.958, 21.086], [7.255, 6.125, 20.601], [9.002, 0.823, 22.559], [9.004, 0.001, 18.882], [0.216, 6.413, 18.394], [5.504, 9.961, 21.089], [7.261, 3.595, 20.793], [2.006, 3.264, 22.603], [0.366, 0.983, 18.525], [5.5, 2.23, 18.514], [5.745, 3.529, 16.889], [7.05, 7.677, 16.815], [0.257, 6.126, 20.6], [5.509, 4.711, 21.078], [5.505, 0.826, 22.566], [0.254, 7.368, 22.189], [7.731, 2.576, 17.521], [3.755, 7.369, 22.189], [5.909, 2.256, 15.452], [9.001, 8.513, 22.614], [5.48, 10.239, 18.952], [9.068, 3.935, 16.895], [3.872, 7.641, 16.768], [7.186, 6.36, 18.447], [0.255, 2.122, 22.183], [2.005, 6.069, 22.556], [3.759, 3.593, 20.791], [2.005, 0.822, 22.556], [0.253, 0.874, 20.6], [8.75, 8.754, 15.064], [7.142, 0.962, 18.506], [7.251, 7.369, 22.19], [2.045, 4.929, 18.948], [1.87, 3.685, 17.349], [2.005, 9.956, 21.084], [9.027, 8.979, 16.993], [3.775, 6.333, 18.536], [3.443, 7.137, 14.333], [9.016, 5.008, 18.877], [2.053, 2.203, 18.768], [3.671, 10.246, 17.023], [3.763, 0.874, 20.602], [2.005, 8.512, 22.612], [3.782, 1.184, 18.433], [0.046, 2.568, 17.354], [7.252, 0.875, 20.603], [0.257, 3.594, 20.789], [5.502, 8.516, 22.618], [2.009, 4.708, 21.078], [9.005, 6.071, 22.558], [5.508, 3.269, 22.604], [7.325, 5.082, 16.846], [3.839, 8.43, 12.157], [7.22, 10.231, 16.907], [3.897, 1.505, 14.114], [5.464, 8.979, 17.323], [6.993, 6.64, 15.034], [7.431, 0.625, 14.404], [7.139, 4.896, 13.131], [1.669, 1.631, 14.76], [8.909, 6.238, 14.386]]}, "structure_after_r2SCAN": {"cell_angstrom": [10.5, 10.5, 28.0], "elements": "O O Si O O O O O O Si Si O Si Si Si O O O Si O O O Si O O O Si Si O O Si O O O Si O Si O O Si O O O O O Si O Si O Si Si O O Si Si Si O O O O O Si O O O O Si Si O O O O Hf O O Hf Hf O O Hf O O O Hf O O O O O O O O O Hf O O O Hf Hf O O Hf O Hf O O Hf O Hf O Hf O O O Hf O Hf Hf O O O O O Hf Hf O Hf Hf Hf Hf O O O O O O Hf O O O O Hf O O O O O Nd Sc Sc Nd O O O", "tags": "0111101110000010111110111110000101101110001000100110001101101110110101012112212111112221121122221122211112222121211112222211211211111122112222221111111111", "positions_angstrom": [[4.499, 5.243, 8.206], [2.078, 2.724, 9.796], [6.839, 5.15, 11.256], [4.498, 9.524, 14.457], [1.284, 8.482, 10.75], [5.368, 9.921, 8.036], [6.918, 3.618, 10.719], [10.13, 10.538, 10.22], [9.422, 8.028, 9.722], [0.792, 3.009, 8.857], [7.914, 2.068, 6.582], [8.447, 5.785, 8.716], [2.76, 0.124, 5.842], [0.438, 2.083, 6.072], [9.151, 6.461, 9.982], [2.792, 8.955, 5.428], [8.195, 3.615, 14.646], [8.104, 6.167, 11.178], [3.28, 6.327, 15.176], [0.015, 5.75, 10.489], [9.239, 1.033, 14.557], [0.823, 3.657, 5.687], [2.882, 8.379, 10.695], [6.131, 1.154, 10.012], [0.269, 1.263, 12.425], [8.31, 1.514, 11.532], [2.687, 3.353, 11.168], [3.788, 9.513, 8.23], [1.086, 4.467, 8.138], [6.609, 2.054, 5.577], [2.963, 7.455, 6.259], [3.342, 6.896, 10.197], [4.731, 3.863, 5.952], [5.969, 1.734, 12.53], [4.294, 5.627, 9.796], [4.02, 1.155, 5.423], [0.351, 5.271, 12.014], [0.779, 9.752, 14.392], [5.633, 7.529, 13.247], [8.201, 5.135, 7.259], [9.337, 1.757, 5.829], [6.716, 5.608, 6.69], [9.594, 4.343, 12.557], [8.079, 3.522, 7.286], [2.84, 0.066, 7.461], [6.01, 0.874, 8.452], [5.729, 5.982, 10.466], [5.057, 2.26, 6.11], [9.622, 5.495, 6.488], [9.871, 1.418, 11.047], [6.782, 2.049, 11.196], [3.342, 8.028, 7.736], [1.396, 0.926, 5.382], [5.08, 5.308, 6.677], [0.231, 0.881, 14.054], [8.408, 4.756, 13.544], [7.493, 1.018, 7.773], [3.182, 2.277, 12.212], [0.466, 6.505, 13.044], [1.676, 6.366, 6.276], [3.857, 4.328, 10.618], [4.238, 8.297, 13.396], [10.104, 2.66, 9.973], [4.261, 6.503, 5.879], [3.445, 9.57, 9.775], [-0.412, 10.134, 16.699], [0.707, 5.04, 6.626], [10.254, 9.008, 10.731], [0.707, 1.94, 7.654], [1.64, 4.339, 11.954], [5.08, 1.998, 7.723], [9.612, 8.876, 12.202], [8.359, 4.793, 20.568], [4.641, 5.455, 15.215], [-0.222, 7.745, 16.065], [3.108, 2.206, 21.673], [6.608, 2.207, 21.675], [-0.303, 5.069, 16.409], [4.857, 6.155, 22.048], [1.342, 9.134, 16.576], [1.406, 10.271, 18.416], [4.784, 5.046, 18.286], [4.791, 7.586, 18.196], [9.929, 7.982, 13.915], [-0.396, 8.929, 20.292], [8.36, 3.351, 22.097], [3.107, 8.928, 20.288], [3.163, 2.894, 16.448], [8.399, 7.57, 17.982], [3.111, 6.207, 20.089], [2.275, 5.432, 16.071], [1.394, 7.617, 18.057], [6.602, 8.927, 20.29], [8.352, 10.041, 20.575], [6.605, 6.209, 20.089], [8.353, 0.907, 22.047], [8.326, 0.046, 18.436], [-0.326, 6.448, 17.854], [4.855, 10.045, 20.578], [6.612, 3.678, 20.281], [1.356, 3.348, 22.091], [-0.261, 1.029, 18.067], [4.864, 2.303, 18.172], [5.161, 3.594, 16.55], [6.465, 7.741, 16.282], [-0.392, 6.209, 20.088], [4.86, 4.795, 20.566], [4.856, 0.91, 22.054], [-0.396, 7.452, 21.678], [7.097, 2.671, 17.196], [3.106, 7.453, 21.678], [5.389, 2.18, 15.206], [8.352, 8.597, 22.102], [4.816, 10.279, 18.395], [8.462, 3.995, 16.589], [3.232, 7.66, 16.226], [6.52, 6.477, 17.956], [-0.394, 2.205, 21.671], [1.355, 6.153, 22.044], [3.11, 3.677, 20.279], [1.356, 0.906, 22.044], [-0.396, 0.958, 20.088], [8.243, 8.929, 14.615], [6.473, 1.008, 18.038], [6.602, 7.452, 21.679], [1.398, 4.988, 18.405], [1.252, 3.628, 16.699], [1.355, 10.04, 20.572], [8.31, 9.039, 16.562], [3.095, 6.415, 18.009], [3.106, 7.13, 13.809], [8.417, 5.064, 18.427], [1.433, 2.278, 18.219], [3.023, 10.395, 16.432], [3.113, 0.958, 20.09], [1.355, 8.596, 22.1], [3.154, 1.247, 17.948], [-0.624, 2.607, 16.953], [6.603, 0.958, 20.091], [-0.392, 3.678, 20.277], [4.853, 8.6, 22.106], [1.359, 4.792, 20.566], [8.356, 6.155, 22.046], [4.858, 3.353, 22.092], [6.728, 5.15, 16.412], [3.541, 8.896, 12.087], [6.636, 10.314, 16.41], [3.512, 1.346, 14.149], [4.819, 9.077, 16.606], [6.476, 6.48, 14.611], [7.134, 0.782, 14.176], [6.855, 4.941, 12.911], [1.27, 1.867, 14.872], [8.539, 6.238, 14.245]]}, "notes_on_the_results": {"known_limit": "Where our DFT code holds a lanthanide's 4f shell in the core, it uses pslibrary's PAW files with an added f projector. That projector was set by agreement with VASP, so a repeat in VASP isn't wholly independent. "}, "run_times": ["melt and quench of 2 cells with the learned potential PET-MAD, 64 runs (154 atoms): 2,997 to 4,966 s each on 4 vCPUs (AMD EPYC, Intel Xeon).", "r²SCAN relaxation in our DFT code, 128 runs (154 atoms): 98 to 805 s each on 16 vCPUs (AMD EPYC, Intel Xeon).", "HSE06 single point in our DFT code, 4 runs (154 atoms): 372 to 585 s each on 16 vCPUs (AMD EPYC)."]}